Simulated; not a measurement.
{"formula": "Ba2CdTeO6", "space_group": "R-3", "property": "Bader charges", "method": {"name": "r²SCAN, with Bader's analysis of the density", "program": "our DFT code", "known_error": "In our tests on over 100 crystals, our DFT code's and VASP's mean charges of an element differed by 0.01 e in the median, and by about 0.3 e at most, in perchlorates, where our DFT code's match a calculation with all the electrons."}, "notes": ["A Bader charge is not an oxidation state: in a salt it's usually smaller, and in an alloy it also counts how the atoms share the space.", "Our own script averages the atoms' charges, and gives any maximum of the density on a bond between two like atoms of a non-metal or metalloid to those atoms.", "The values leave out spin–orbit coupling.", "The remaining notes are on the crystal's structure and ground state.", "The gap of an oxide of Zn, Cd, In or tetravalent Sn in r²SCAN is often half the real one."], "values": {"mean_charges_e": {"Ba": 1.61, "Cd": 1.4, "Te": 3.4, "O": -1.34}, "mean_basin_volumes_Å3": {"Ba": 22.6, "Cd": 13.1, "Te": 8.3, "O": 13.4}}, "structure": {"cell": {"a": 5.926, "c": 14.474}, "sites": [["Ba", "6c", 0, 0, 0.25], ["Cd", "3a", 0, 0, 0], ["Te", "3b", 0, 0, 0.5], ["O", "18f", 0.0267, 0.493, 0.2437]], "relaxed_in": "r²SCAN", "starting_structure": "a calculated one, made by putting other elements into a structure from the Materials Project or the Crystallography Open Database and relaxing it with the learned potential PET-OMat"}, "ground_state": {"method": "r²SCAN", "program": "our DFT code", "energy_above_hull_meV_per_atom": 0, "magnetic_order": "none"}, "run_times": {"this_property": ["Our DFT code, r²SCAN single point with Bader charges (10 atoms, 7×7×7 k-mesh): 22 s on 4 vCPUs (Intel Xeon)."]}}